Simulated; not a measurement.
{"formula": "Tb6NiBr10", "space_group": "P-1", "property": "electric field gradients and quadrupole couplings", "method": {"name": "r²SCAN+rVV10", "program": "our DFT code", "known_error": "In our tests on 74 crystals, 83 quadrupole couplings of various elements lay typically 10% from the measured ones, and within 25% four times in five, though small ones can be far off."}, "notes": ["The gradients are for atoms at rest. Vzz is the tensor's principal value of largest size. A coupling is the size of eQVzz/h, for the isotope's tabulated quadrupole moment Q (Stone, IAEA, INDC(NDS)-0833, 2021). A site's number counts its element's sites in the structure's order.", "The gradient at Ni is less sure than the known error says. In our repeats of gradients over 0.3 × 10²¹ V/m² that passed our other checks, our DFT code's and VASP's sizes differed by over a quarter at 17 of 48 sites of Ni and 12 of 44 of Ir, against 4% of all others.", "Any hyperfine field from the 4f moments of Tb is left out.", "The remaining notes are on the crystal's structure and ground state.", "Tb is calculated as trivalent, with its 4f electrons held in the core, so their moment and levels are left out. Its PAW file is pslibrary's, regenerated with an added f projector that was set by agreement with VASP."], "caution": "Some of these results are doubtful; see the notes after them.", "values": {"sites": {"Tb1": {"Vzz_1e21_V_per_m2": null}, "Tb2": {"Vzz_1e21_V_per_m2": null}, "Tb3": {"Vzz_1e21_V_per_m2": null}, "Ni": {"Vzz_1e21_V_per_m2": -1.23, "asymmetry": 0.5, "isotope": "61Ni", "quadrupole_coupling_size_MHz": 4.82, "highest_NQR_line_MHz": 2.51}, "Br1": {"Vzz_1e21_V_per_m2": -10.8, "asymmetry": 0.87, "Vzz_axis": "at 88° to its shortest bond (to Tb)", "isotope": "79Br", "quadrupole_coupling_size_MHz": 80.6, "highest_NQR_line_MHz": 45.1}, "Br2": {"Vzz_1e21_V_per_m2": 2.99, "asymmetry": 0.09, "Vzz_axis": "at 65° to its shortest bond (to Tb)", "isotope": "79Br", "quadrupole_coupling_size_MHz": 22.3, "highest_NQR_line_MHz": 11.2}, "Br3": {"Vzz_1e21_V_per_m2": -10.8, "asymmetry": 0.85, "Vzz_axis": "at 85° to its shortest bond (to Tb)", "isotope": "79Br", "quadrupole_coupling_size_MHz": 81.0, "highest_NQR_line_MHz": 45.1}, "Br4": {"Vzz_1e21_V_per_m2": -5.39, "asymmetry": 0.22, "Vzz_axis": "at 90° to its shortest bond (to Tb)", "isotope": "79Br", "quadrupole_coupling_size_MHz": 40.2, "highest_NQR_line_MHz": 20.3}, "Br5": {"Vzz_1e21_V_per_m2": 5.29, "asymmetry": 0.14, "Vzz_axis": "towards a neighbouring Tb", "isotope": "79Br", "quadrupole_coupling_size_MHz": 39.5, "highest_NQR_line_MHz": 19.8}}}, "structure": {"cell": {"a": 7.196, "b": 8.998, "c": 8.997, "alpha": 108.64, "beta": 97.29, "gamma": 106.09}, "sites": [["Tb", "2i", 0.0248, 0.6997, 0.9051], ["Tb", "2i", 0.1212, 0.0412, 0.7513], ["Tb", "2i", 0.3643, 0.1383, 0.1795], ["Ni", "1a", 0, 0, 0], ["Br", "2i", 0.0888, 0.3703, 0.8192], ["Br", "2i", 0.2033, 0.7304, 0.6392], ["Br", "2i", 0.2676, 0.0856, 0.4646], ["Br", "2i", 0.3705, 0.4686, 0.2772], ["Br", "2i", 0.4492, 0.8168, 0.0885]], "relaxed_in": "r²SCAN+rVV10", "starting_structure": "a calculated one from the Materials Project"}, "ground_state": {"method": "r²SCAN+rVV10", "program": "our DFT code", "energy_above_hull_meV_per_atom": 0, "magnetic_order_without_4f_moments": "none"}, "notes_on_the_results": {"notes": ["In 10²¹ V/m², Vzz comes out as −12.7 (asymmetry 0.31) at Tb1, −14.1 (asymmetry 0.43) at Tb2 and −14.7 (asymmetry 0.53) at Tb3. That isn't given as a value, since the 4f electrons are frozen as a round shell, which leaves out their own gradient.", "By Löwdin's projections, Br1's p orbital along the axis of Vzz holds 1.88 electrons, and the two across it 1.77 each on average; Br3's p orbital along the axis of Vzz holds 1.87 electrons, and the two across it 1.76 each on average; Br4's p orbital along the axis of Vzz holds 1.85 electrons, and the two across it 1.77 each on average. These counts move charge from anions to cations, so they compare only between sites with like neighbours, and to about 0.03 electron. In our tests an imbalance of under 0.2 electron followed the gradient poorly.", "Where the asymmetry is near 1, Vzz's sign and axis say little.", "The remaining notes are on the crystal's structure and ground state.", "At its size, the gap in r²SCAN+rVV10 is typically 20 to 40% too narrow, by our tests, and can be under half the real one."]}, "run_times": {"this_property": ["Our DFT code, r²SCAN+rVV10 single point with electric field gradients (17 atoms, 96 k-points): 29 s on 16 vCPUs (AMD EPYC).", "Our DFT code, r²SCAN+rVV10 single point (17 atoms, 96 k-points): 34 s on 16 vCPUs (AMD EPYC).", "Together these used 17 vCPU-minutes."]}}